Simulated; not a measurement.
{"formula": "MnVO(PO4)", "space_group": "P-1", "property": "orbital make-up of the electronic states", "method": {"name": "r²SCAN+U (U = 1.7 eV on Mn and 1 eV on V), with Löwdin's projections of the states", "program": "our DFT code", "known_error": "In our tests on eleven compounds of Cr to Ni, VASP's U, which acts on other orbitals than our DFT code's, gave the d states 1 to 9 points more of the valence edge, in one made the lowest empty state another band's, and moved the d states' centre up by up to 0.4 eV and the anion's p down by up to 0.6 in the five where those were compared, while another choice of orbitals often changes a share by 10 to 60% of itself."}, "notes": ["Our DFT code projects the states on free atoms' orbitals, made orthogonal by Löwdin's method, and our own script averages over energy, so counts and shares are approximate.", "A shell's centre is the mean energy of the middle 80% of its filled states, over all its element's atoms, and its marks are the means around their 10% and 90% points. Its count includes its share of the bonds, so a formally empty shell has one too.", "What a shell has below the lowest energy that is counted, as in the 2s bands of N, O and F, is left out, so its count can be short.", "Energies are from the valence-band top, and states are counted down to −12 eV. A shell may have gaps between its marks, so its centre is a mean and needn't be a level. Weight in a distant band can pull a mark far out, and the centre too.", "The U lowers the filled states of the shell that it acts on and raises the empty ones, so these figures depend on its size.", "The shares of the highest filled and the lowest empty state are means over any states that are degenerate with them. Those within 0.3 eV can differ, since a flatter band nearby can outweigh that state.", "The rest of the states lies in shells that aren't named, such as most elements' outer s, or in no orbital, as between the atoms. Most metals' empty p shells aren't projected on, so their neighbours' counts and shares take in part of that weight.", "The remaining notes are on the crystal's structure and ground state.", "In our tests on oxides, the gap in r²SCAN with a U missed measured ones by 0.5 eV on average, and was about as often too wide as too narrow.", "r²SCAN+U can choose the wrong magnetic order, or give one to a crystal that really has none."], "caution": "The crystal's structure or ground state is in some doubt; see the notes after the results.", "structure": {"cell": {"a": 5.065, "b": 6.433, "c": 6.524, "alpha": 109.55, "beta": 107.04, "gamma": 98.56}, "sites": [["Mn", "2i", 0.1196, 0.244, 0.0317], ["V", "2i", 0.3375, 0.8666, 0.7401], ["P", "2i", 0.3371, 0.3147, 0.61], ["O", "2i", 0.0919, 0.288, 0.3881], ["O", "2i", 0.2255, 0.1664, 0.7262], ["O", "2i", 0.2743, 0.9603, 0.045], ["O", "2i", 0.4093, 0.7583, 0.4464], ["O", "2i", 0.4407, 0.5699, 0.7826]], "relaxed_in": "r²SCAN+U (U = 1.7 eV on Mn and 1 eV on V)", "starting_structure": "a calculated one from the Open Quantum Materials Database"}, "values": {"filled_shells": {"Mn 3d": {"electrons_per_atom": 5.2, "centre_eV": -3.22, "lower_mark_eV": -5.6, "upper_mark_eV": -1.2}, "V 3d": {"electrons_per_atom": 3.1, "centre_eV": -2.25, "lower_mark_eV": -6.4, "upper_mark_eV": -0.1}, "P 3p": {"electrons_per_atom": 1.0, "centre_eV": -7.07, "lower_mark_eV": -7.8, "upper_mark_eV": -4.2}, "O 2p": {"electrons_per_atom": 5.1, "centre_eV": -4.64, "lower_mark_eV": -7.9, "upper_mark_eV": -2.3}}, "shares_within_0.3_eV_of_the_valence_band_top_percent": {"V 3d": 69, "O 2p": 23, "Mn 3d": 4, "the rest": 4}, "shares_within_0.3_eV_of_the_conduction_band_bottom_percent": {"V 3d": 85, "O 2p": 10, "Mn 3d": 1, "the rest": 4}, "shares_of_the_highest_filled_state_percent": {"V 3d": 69, "O 2p": 25, "Mn 3d": 3, "the rest": 3}, "shares_of_the_lowest_empty_state_percent": {"V 3d": 79, "O 2p": 11, "Mn 3d": 2, "the rest": 8}}, "ground_state": {"method": "r²SCAN+U", "program": "our DFT code", "energy_above_hull_meV_per_atom": 49, "magnetic_order": "antiferromagnetic"}, "notes_on_the_results": {"notes": ["The remaining notes are on the crystal's structure and ground state.", "The electrons with a U may settle in several states, and this is the lowest that a search found in this cell."]}, "run_times": {"this_property": ["Our DFT code, r²SCAN+U single point with density of states (32 atoms, 60 k-points, 540-point k-mesh for the density of states, spin-polarised): 4.5 min on 16 vCPUs (AMD EPYC)."]}}